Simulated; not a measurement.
{"formula": "C8H12ClCu", "space_group": "P-1", "property": "band gap", "method": {"name": "HSE06, without phonons or spin–orbit coupling, but for the values that name the coupling", "program": "dft", "known_error": "In our tests on crystals of molecules or rare-gas atoms, HSE06's gap was 2 to 4.6 eV narrower than our G₀W₀'s and 3.8 narrower than one measured band gap, though 0.3 above one edge of absorption."}, "notes": ["Coordinates of k are in the reciprocal axes of the conventional cell.", "The remaining notes are on the crystal's structure and ground state.", "r²SCAN binds monovalent Cu in halides too weakly against divalent Cu and the metal, by 0.3 to 0.5 eV for each Cu atom in our tests against measurement. So it makes the real CuCl, CuBr and CuI unstable, and halides with less Cu too stable."], "structure": {"cell": {"a": 5.161, "b": 7.511, "c": 10.692, "alpha": 82.21, "beta": 87.88, "gamma": 81.47}, "sites": [["Cu", "2i", 0.2348, 0.4356, 0.077], ["C", "2i", 0.0763, 0.8687, 0.6585], ["C", "2i", 0.2023, 0.7273, 0.5728], ["C", "2i", 0.2163, 0.5267, 0.6286], ["C", "2i", 0.256, 0.9967, 0.6973], ["C", "2i", 0.4021, 0.9242, 0.8213], ["C", "2i", 0.4622, 0.4492, 0.7062], ["C", "2i", 0.4823, 0.4224, 0.2104], ["C", "2i", 0.4964, 0.2688, 0.1759], ["H", "2i", -0.0063, 0.7989, 0.744], ["H", "2i", 0.0911, 0.0485, 0.3908], ["H", "2i", 0.0429, 0.5092, 0.6886], ["H", "2i", 0.0892, 0.7476, 0.4862], ["H", "2i", 0.1404, 0.1272, 0.7112], ["H", "2i", 0.2116, 0.4428, 0.5528], ["H", "2i", 0.2668, 0.9398, 0.9016], ["H", "2i", 0.3679, 0.5762, 0.3569], ["H", "2i", 0.3997, 0.7549, 0.5429], ["H", "2i", 0.3983, 0.0244, 0.621], ["H", "2i", 0.4374, 0.3186, 0.7604], ["H", "2i", 0.4399, -0.0025, 0.1662], ["Cl", "2i", 0.026, 0.2927, 0.9471]], "relaxed_in": "r²SCAN+rVV10", "starting_structure": "a measured one from the Crystallography Open Database"}, "values": {"band_gap_eV": 5.24, "gap_type": "indirect, but nearly direct", "valence_top_at": "zone-boundary point k = (0, 0.5, 0)", "conduction_bottom_at": "zone-boundary point k = (0, 0.5, 0.5)", "least_direct_gap_eV": 5.26, "least_direct_gap_at": "zone-boundary point k = (0, 0.5, 0.5)", "band_gap_with_spin_orbit_eV": 5.22}, "ground_state": {"method": "r²SCAN+rVV10", "program": "dft", "energy_above_hull_meV_per_atom": 144, "band_gap_eV": 3.86, "magnetic_order": "none"}, "notes_on_the_results": {"notes": ["At their nearest, the two edges' k-points lie 0.30 Å⁻¹ apart.", "The gap with spin–orbit coupling is HSE06's, less the 0.02 eV that the coupling takes from the gap in r²SCAN on this structure.", "The remaining notes are on the crystal's structure and ground state.", "Its volume ends 6% smaller than in the measured structure from which it began. The calculation leaves out thermal and zero-point expansion."]}, "run_times": {"this_property": ["HSE06 single point with band energies (44 atoms, 18 k-points, bands at 6 k-points): 20 s on 16 vCPUs (AMD EPYC).", "r²SCAN single point, 2 runs (44 atoms): 5 s (24 k-points) and 15 s (105 k-points) on 16 vCPUs (AMD EPYC).", "r²SCAN single point with band energies, 3 runs (44 atoms, 24 k-points): from 10 s (bands at 45 k-points) to 17 s (bands at 108 k-points) on 16 vCPUs, summing to 42 s.", "r²SCAN+SOC single point with band energies (44 atoms, 24 k-points, with a search for the band edges over many further k-points): 19 s on 16 vCPUs (AMD EPYC).", "Together these used 27 vCPU-minutes.", "Of these, the runs added for a study of the band edges with spin–orbit coupling (methods run: r²SCAN, r²SCAN+SOC) used 22 vCPU-minutes.", "A calculation may also rest on runs that weren't added for it."]}}